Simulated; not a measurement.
{"formula": "Ag2Al2SeS3", "space_group": "C2", "property": "point defect", "of": {"defect": "Mg on Al's site"}, "method": {"name": "r²SCAN supercell at one k-point, searched from several starting structures in PBEsol, corrected for its size, and set against HSE06's band edges", "program": "VASP 6.6.1, with our DFT code for the band edges and the permittivity, and pydefect 0.10.1 for the correction", "known_error": "Twenty-four acceptors' levels were 0.26 eV from measured ones on average, and mostly too deep; formation energies were 0.5 eV off for Schottky and Frenkel pairs, nearly all in halides, and a like calculation of neutral oxygen vacancies was 0.8 eV off."}, "notes": ["Charges from +1 to −1 were calculated, in a supercell of 48 atoms whose images lie 10.5 Å apart. There, at one mean-value k-point, away from Γ, VASP relaxed six defect structures with PBEsol, and then, with r²SCAN, the best at each charge that the defect held. A relaxation stops, often at its first step in the second functional, once it is predicted to gain under 4 meV more in the first or 8 meV in the second, and that gain is counted. One that runs out of steps may have up to 50 meV left. The size correction (after Kumagai and Oba) uses a static permittivity of 7.7 to 8.0 by axis.", "The remaining notes are on the crystal's structure and ground state.", "r²SCAN puts Cu's and Ag's filled d levels too high, so such a compound's gap is typically 0.6 to 1.1 eV too narrow, and can close."], "caution": "Some of these results are doubtful; see the notes after them.", "structure": {"cell": {"a": 11.923, "b": 5.751, "c": 5.847, "beta": 118.53}, "sites": [["Ag", "4c", 0.1339, 0, 0.871], ["Al", "4c", 0.127, 0.5177, 0.3822], ["Se", "2a", 0, 0.2957, 0], ["S", "2b", 0, 0.7198, 0.5], ["S", "4c", 0.2508, 0.267, 0.7026]], "relaxed_in": "r²SCAN", "starting_structure": "a calculated one from the Open Quantum Materials Database"}, "values": {"host_band_gap_eV": 2.91, "stable_charges": [0, -1], "transition_levels": [{"charges": "0/-1", "above_valence_band_eV": 0.27, "below_conduction_band_eV": 2.65, "kind": "probably a shallow acceptor"}], "formation_energy_with_fermi_level_at_valence_band_top_eV": {"0": 1.58, "-1": 1.85}, "formation_energy_with_fermi_level_in_mid_gap_eV": 0.39, "growth_for_these_energies": {"favours_the_defect": "most", "chemical_potentials_from_elements_at_0_K_eV": {"Mg": -2.97, "Al": -2.7}, "in_equilibrium_with": ["solid AgAlS₂ from the Materials Project", "solid AgSe₂ (structure by analogy)", "solid MgS from the Materials Project", "solid Ag₉AlSe₆ from the Materials Project"]}, "unpaired_electrons": {"0": 1, "-1": 0}}, "ground_state": {"method": "r²SCAN", "program": "our DFT code", "energy_above_hull_meV_per_atom": 3, "magnetic_order": "none"}, "notes_on_the_results": {"notes": ["Aligned by the mean electrostatic potential, HSE06's valence-band top lies 0.52 eV below r²SCAN's, and its conduction-band bottom 0.11 eV above r²SCAN's, whose gap is 2.29 eV with the supercell's settings. Unless it is said below, a deep level stays put while those edges move, so its depth changes by that edge's shift.", "At a charge of 0 the hole has a wide orbital made of the band's own states, so that hole's energy is counted from the valence-band top, and moves with it from r²SCAN to HSE06.", "At a charge of −1, it has 3 S at 2.40 Å and 1 Se at 2.51 Å, where Al had 3 S at 2.26 Å and 1 Se at 2.38 Å. At a charge of 0, with one unpaired electron, it has 3 S at 2.41 Å and 1 Se at 2.54 Å, where Al had 3 S at 2.26 Å and 1 Se at 2.38 Å.", "These energies put the crystal 3 meV per atom above its competing phases of other formulas, which is within the functional's error, so it is taken as level with them, which narrows the chemical potentials' range or fixes them.", "The following capture's numbers are only for information, and aren't settled, since a carrier has a wide orbital, which so small a cell confines. At a charge of 0 the defect can capture an electron from the conduction-band bottom, which frees 2.65 eV. The atoms then move, by 0.7 amu^½ Å in mass-weighted distance, and give 0.10 eV to phonons, so the emission peaks at 2.55 eV. Of that relaxation, 0.08 eV is the correction for the cell's size, mostly for the ions' polarisation beyond it. The motion and its forces are only those within the cell. They relax too little within the cell for the phonons' energy to be told from noise, but by a classical estimate the band is 0.17 eV wide at half its height at 300 K. As it came, that energy is 33 meV, for a Huang–Rhys factor of 2.9, which is only for information. The two states' parabolas cross 16.8 eV up, which is the classical barrier to capture without light. Any error in HSE06's gap passes into these energies.", "With the Fermi level at the valence-band top, the formation energy is 1.69 eV at a charge of +1. By these runs that charge is never stable, and in a larger cell the defect may not keep it.", "With the Fermi level less than 1.07 eV below the conduction-band bottom its energy is below zero, so it would form until it had pushed the Fermi level back.", "The level (0/−1) is probably shallow, since nearly all of its depth is the correction for the cell's size. Only the nearest neighbours are listed, so longer bonds may be left out. HSE06 often makes so wide a gap too narrow, by a few tenths of an eV or, in the widest, by over 2 eV, so levels may lie further from one edge or both than is given, and one just inside the true gap may be missed. The edges' error also passes into the formation energies of charged states, and of those with a shallow or localised carrier."]}, "run_times": {"this_property": ["Our DFT code, r²SCAN single point (8 atoms, 60 k-points): 9 s on 4 vCPUs (AMD EPYC).", "Our DFT code, HSE06 single point with band energies (8 atoms, 60 k-points, bands at 3 k-points): 57 s on 16 vCPUs (AMD EPYC).", "Our DFT code, r²SCAN single point with band energies (8 atoms, 5×5×5 k-mesh, bands at 4 k-points): 13 s on 4 vCPUs (AMD EPYC).", "Our DFT code, r²SCAN DFPT Γ-point phonons, permittivity and Born charges with their ground state (8 atoms, 96 k-points, further k-points of its own for the field's response): 37 s on 16 vCPUs (AMD EPYC).", "pydefect, finite-size charge corrections, 8 runs: 2 to 3 s each on 4 vCPUs (AMD EPYC), summing to 18 s.", "Its runs, timed or not, include those on the perfect crystal, and any on an element, but not those behind its hull of competing phases."]}}